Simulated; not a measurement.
{"formula": "Na4NpO2(CO3)3", "space_group": "Cc", "property": "Mössbauer parameters", "of": {"nucleus": "237Np"}, "method": {"name": "r²SCAN", "program": "dft", "known_error": "In our tests its isomer shifts missed 6 measured ones by 6 mm/s on average, of a range of 92."}, "notes": ["The parameters are for atoms at rest. They are calculated with harder PAW data than usual. Velocities are for the γ ray of 59.54 keV. They are calculated without the U, on the structure and in the magnetic order that r²SCAN+U gave. The coupling is eQVzz, for the ground level's tabulated quadrupole moment Q of +3886 mb (Stone, IAEA, INDC(NDS)-0833, 2021).", "The isomer shift is against NpAl₂, from the density at the nucleus by a straight line that is fitted to the measured shifts of 6 sites. So few sites, of which only one is in a metal, make the known error itself unsure. The one of Np(VI) was missed by 16 mm/s when it was left out of the fit. We haven't compared this nucleus's calculated couplings with measured ones.", "Spin–orbit coupling is left out, which can move the gradients at and beside Np. In our tests it moved some heavy elements' by next to nothing, and Bi's in Bi₂Se₃ by over half.", "The gradients are those of the magnetic state, whose order, uneven filling of the orbitals or slight distortion can give a site a gradient or an asymmetry that the structure's symmetry forbids.", "The remaining notes are on the crystal's structure and ground state.", "The ground state's moments on neptunium are the spins alone, without the orbital moments that spin–orbit coupling brings. The real moments on neptunium, and their order, may be quite different, or they may vanish.", "With spin–orbit coupling a gap in r²SCAN+U is usually too narrow, so it needn't be nearer the real one than the gap without.", "r²SCAN+U can choose the wrong magnetic order, or give one to a crystal that really has none."], "caution": "The crystal's structure or ground state is in some doubt; see the notes after the results.", "values": {"sites": {"Np": {"isomer_shift_mm_per_s": -49, "quadrupole_coupling_mm_per_s": null}}}, "structure": {"cell": {"a": 9.275, "b": 16.032, "c": 6.365, "beta": 92.22}, "sites": [["Na", "4a", 0, 0.0039, 0], ["Na", "4a", 0.0884, 0.2175, 0.793], ["Na", "4a", 0.1324, 0.438, 0.7982], ["Na", "4a", 0.2823, 0.1526, 0.2129], ["Np", "4a", 0.0019, 0.3342, 0.2576], ["C", "4a", 0.2937, 0.0361, 0.7976], ["C", "4a", 0.3011, 0.3726, 0.2206], ["C", "4a", 0.4084, 0.3347, 0.7376], ["O", "4a", 0.0297, 0.3324, 0.5398], ["O", "4a", 0.0403, 0.189, 0.2024], ["O", "4a", 0.1979, 0.4278, 0.1926], ["O", "4a", 0.2009, 0.0206, 0.2952], ["O", "4a", 0.2562, 0.2972, 0.2458], ["O", "4a", 0.2628, 0.1141, 0.8323], ["O", "4a", 0.3221, 0.2741, 0.7804], ["O", "4a", 0.3707, 0.4097, 0.731], ["O", "4a", 0.4289, 0.0225, 0.7632], ["O", "4a", 0.432, 0.3924, 0.2239], ["O", "4a", 0.4739, 0.1636, 0.4755]], "relaxed_in": "r²SCAN+U (U = 1 eV on Np)", "starting_structure": "a guess, made by putting other elements into another crystal's structure, and relaxing or resizing it with learned potentials"}, "ground_state": {"method": "r²SCAN+U", "program": "dft", "energy_above_hull_meV_per_atom": 0, "magnetic_order": "ferromagnetic", "kind_of_order_is_decided_in_this_method": false}, "notes_on_the_results": {"notes": ["At Np the calculation gives a quadrupole coupling eQVzz of +216.99 mm/s, from Vzz = +111 towards a neighbouring O and η = 0.09, with Vzz in 10²¹ V/m².", "No quadrupole coupling is given as a value, since the f shell may be partly filled, and this calculation can't be relied on for which of its orbitals are filled.", "No hyperfine field is given, since at Np it usually comes mostly from the 5f electrons' orbital moment, which needs spin–orbit coupling.", "The remaining notes are on the crystal's structure and ground state.", "The magnetic order is undecided, since the lowest states are too close to rank with confidence.", "The electrons with a U may settle in several states, and this is the lowest that a search found in this cell."]}, "run_times": {"this_property": ["r²SCAN single point, 2 runs (38 atoms, spin-polarised): 73 s (24 k-points) and 3.3 min (80 k-points) on 16 vCPUs (Intel Xeon).", "r²SCAN single point with electric field gradients (38 atoms, 80 k-points, spin-polarised, 800 eV cutoff): 7.2 min on 16 vCPUs (Intel Xeon).", "Together these used 3.1 vCPU-hours."]}}